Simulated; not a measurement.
{"fragment": "Hacac", "formula": "C5H8O2", "abbreviations": {"Hacac": "acetylacetone (enol), C5H8O2"}, "face": "Rh(111)", "about": "Part of a network of reactions for the thermal atomic layer deposition of Rh on itself. The slab was cut from the crystal at rev-vdW-DF2's lattice (a = 3.811 Å), and is 6.6 Å thick, with its lowest 50% of atoms held. In rev-vdW-DF2's tests of this slab with Cl, CO and an adatom, a finer k-mesh than the energies' moved an energy of adsorption by up to 0.01 eV (0.6%), a wider cell (where the site was the same) by 0.04 eV (2.1%), and more held layers by 0.06 eV (3.0%), where the percentages are of those energies' mean size. The clean slab has no moment in rev-vdW-DF2, but r²SCAN+rVV10 has a magnetic state that is 3 meV an atom lower, which isn't used.", "method": "Plane-wave PAW DFT. rev-vdW-DF2 made the structures and vibrations, from starts that learned potentials proposed, and r²SCAN+rVV10, optB88-vdW and RPBE are single points on those structures. optB88-vdW is close kin to rev-vdW-DF2, so their agreement shows little, and RPBE has no dispersion, so it binds large fragments too weakly. A star marks what is adsorbed. Each fragment is alone in its cell on a clean face, where a film that grows is crowded and rough. Energies are electronic, with no zero-point energy unless they say so. The slab is Rh64, with its lowest 32 atoms held, in a cell of 1.01 nm² by 25 Å, with a dipole correction. Its k-mesh is 2×2 shifted for structures and 3×3 shifted for energies, which are extrapolated from a Gaussian smearing of 0.2 eV. Each energy had a search for lower electronic states. rev-vdW-DF2's also tested for a magnet, and the other methods have spin only where it found one. Free molecules and solids were relaxed in rev-vdW-DF2 too, in cells and meshes of their own, and each method has one cutoff for them and the slab. Atoms count as bonded within 1.22 times the sum of their covalent radii plus 0.1 Å, and hollows of different stacking aren't told apart. Wavenumbers are with the slab held still, so by the reduced mass the stretch of a bond to one of its atoms is too low, by up to about half where that atom is much the lighter.", "search": "The learned potential PET-MAD relaxed 64 starts, which were made by docking it at random sites. It then tried 32 changes to the lowest. Another learned potential relaxed 96 more starts. DFT relaxed 5 of the proposed structures.", "known_errors": ["Against 9 binding energies of H, O and small molecules on Ru, Rh and Ir, derived from measurements, the mean absolute error was 0.33 eV (29% of the mean size) in rev-vdW-DF2, 0.49 (43%) in r²SCAN+rVV10, 0.33 (29%) in optB88-vdW and 0.29 (25%) in RPBE. In rev-vdW-DF2, all of them were too strong. RPBE's error is mostly that of NH₃ and two alkanes, which it binds too weakly or not at all. In rev-vdW-DF2, 7 differences between them of over 0.2 eV (0.61 on average) were 25% off, and 100% had the right sign. So rev-vdW-DF2 missed our pass mark (0.2 eV and 25%, with differences under 50% off and 85% right in sign). Trends between faces are barely tested. No measured case had a halogen, a precursor or a large ligand, or was on Mo or a compound.", "A random 75 early fragments were searched again, about three times as hard and from another seed. In rev-vdW-DF2 that found a state over 0.1 eV lower (3% of a mean formation energy) in 6 of them, by at most 0.8 eV. The larger ones among them had had about 50 to 65 starts on PET-MAD, where later ones have 112."], "adsorption_energy_eV": {"reaction": "Hacac(g) → Hacac*", "rev-vdW-DF2": -1.58, "r²SCAN+rVV10": -2.06, "optB88-vdW": -1.57, "RPBE": 0.33, "range": "2.39 eV, 173% of their mean size (0.49 eV without RPBE)", "signs": "differ, but only by RPBE's"}, "formation_energy_eV": {"reaction": "5 CH4(g) + 2 H2O(g) → Hacac* + 8 H2(g)", "rev-vdW-DF2": 3.72, "r²SCAN+rVV10": 3.96, "optB88-vdW": 3.66, "RPBE": 6.45, "range": "2.79 eV, 63% of their mean size (0.30 eV without RPBE)", "signs": "agree"}, "desorption": {"about": "Whole, by detailed balance with an ideal gas, assuming that every collision sticks with no barrier, on 15 sites a nm². It may react sooner. The adsorbate's atoms vibrate harmonically on a rigid slab, with imaginary modes and those under 50 cm⁻¹ raised to that, which understates the entropy of what is loosely bound.", "°C": [200, 300, 400], "rev-vdW-DF2_zero_point_change_on_adsorbing_eV": -0.01, "free_energy_of_adsorption_at_10_Pa_eV": {"rev-vdW-DF2": [-0.08, 0.23, 0.54], "r²SCAN+rVV10": [-0.56, -0.25, 0.06], "optB88-vdW": [-0.07, 0.25, 0.55]}, "log10_rate_constant_per_s": {"rev-vdW-DF2": [3.0, 5.9, 7.9], "r²SCAN+rVV10": [-2.1, 1.7, 4.3], "optB88-vdW": [3.2, 6.0, 8.0], "range": [5.3, 4.3, 3.7]}, "unbound_at_this_structure_or_too_weakly_bound_for_a_rate_in": ["RPBE"]}, "in_rev-vdW-DF2": {"bonded": "C to 1 Rh (×3); O to 1 Rh (×2)", "bonds_to_the_slab_Å": {"C5–Rh(s)": [2.18], "O6–Rh(s)": [2.06], "C7–Rh(s)": [2.18], "C9–Rh(s)": [2.14], "O14–Rh(s)": [2.36]}, "own_bonds_Å": {"C1–C5": 1.51, "C5–O6": 1.37, "C5–C7": 1.47, "C7–C9": 1.44, "C9–C10": 1.5, "C9–O14": 1.4}, "bader_charge_e": -0.4, "bader_charges_e": {"C1": 0.03, "C5": 0.5, "O6": -1.01, "C7": -0.09, "C9": 0.42, "C10": 0.03, "O14": -1.06}, "work_function_eV": {"clean": 5.43, "with_it": 4.58}, "d_band_centre_of_the_bonded_atoms_when_clean_eV": -1.77, "largest_move_of_a_slab_atom_Å": 0.17, "wavenumbers_cm-1": "85 104 112 173 185 215 226 245 256 302 326 370 411 452 498 572 611 782 826 867 922 952 977 985 1001 1065 1134 1187 1222 1340 1341 1352 1387 1408 1411 1417 1451 2789 2866 2901 2936 2985 3015 3024 3035", "poses_and_their_eV_above_it_on_the_structures_mesh": [["C to 1 Rh (×3); O to 1 Rh (×2)", 0.0], ["C to 1 Rh (×3); O to 1 Rh (×2)", 0.04], ["O to 1 Rh (×2); C to 1 Rh (×2)", 0.25], ["C to 1 Rh (×3); O to 1 Rh", 0.39]], "structure_Å": "C1 0.00 0.00 3.08; H2 0.31 0.29 4.10; H3 -0.23 -1.07 3.08; H4 -0.91 0.57 2.82; C5 1.12 0.33 2.11; O6 1.38 1.67 2.01; C7 2.33 -0.51 2.15; H8 2.19 -1.53 2.52; C9 3.67 0.00 2.20; C10 4.77 -0.77 2.87; H11 4.78 -0.51 3.95; H12 4.64 -1.85 2.76; H13 5.76 -0.49 2.46; O14 3.90 1.39 2.28; H15 2.96 1.79 2.27; Rh(s) 0.47 -0.36 0.14; Rh(s) 1.75 1.99 0.01; Rh(s) 3.21 -0.44 0.16; Rh(s) 4.51 1.94 0.07"}, "run_times": ["a search for a fragment's poses with the learned potential PET-MAD (79 atoms): 267 s on 16 vCPUs (AMD EPYC).", "relaxations with a learned potential, and not DFT (79 atoms): 18 s on one shared H100.", "rev-vdW-DF2 relaxation of a slab, 6 runs (64 to 79 atoms): 27 to 118 s each on 16 vCPUs (AMD EPYC).", "rev-vdW-DF2 single point on a slab, with a search for lower electronic states, 3 runs (64 to 79 atoms): 18 to 464 s each on 16 vCPUs (AMD EPYC, Intel Xeon).", "r²SCAN+rVV10 single point on a slab, with a search for lower electronic states, 2 runs (64 to 79 atoms): 101 to 134 s each on 16 vCPUs (AMD EPYC).", "optB88-vdW single point on a slab, with a search for lower electronic states, 2 runs (64 to 79 atoms): 40 to 42 s each on 16 vCPUs (AMD EPYC).", "RPBE single point on a slab, with a search for lower electronic states, 2 runs (64 to 79 atoms): 29 to 38 s each on 16 vCPUs (AMD EPYC).", "rev-vdW-DF2 force constants of an adsorbate by finite differences in the DFT code, 3 runs (79 atoms): 393 to 678 s each on 16 vCPUs (AMD EPYC, Intel Xeon)."]}